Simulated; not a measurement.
{"formula": "HfRh", "space_group": "Pm-3m", "property": "relaxed structure and ground state", "method": {"name": "PBE+D3", "program": "dft", "in_general": "The crystal is relaxed with density functional theory in a plane-wave PAW code, using PBE+D3, with spin. That is PBE, a GGA functional, with the D3(BJ) correction for dispersion forces. DFT starts from a learned potential's guess (PET-MAD or PET-OMat) where that lies near the starting structure, and from the starting structure too where the guess goes far. A few collinear magnetic orders are tried wherever a moment survives, and the relaxation keeps the starting symmetry unless such an order lowers it. All this is at 0 K, for perfectly ordered crystals, without zero-point energy, spin–orbit coupling or a Hubbard U."}, "values": {"volume_Å3_per_atom": 17.04, "density_g_per_cm3": 13.71, "formation_energy_eV_per_atom": -0.823, "band_gap_eV": 0.0, "magnetic_order": "none"}, "structure": {"cell": {"a": 3.242}, "sites": [["Hf", "1a", 0, 0, 0], ["Rh", "1b", 0.5, 0.5, 0.5]], "relaxed_in": "PBE+D3", "starting_structure": "a measured one from the Crystallography Open Database", "before_relaxation": {"space_group": "Pm-3m", "cell": {"a": 3.227}, "sites": [["Hf", "1a", 0, 0, 0], ["Rh", "1b", 0.5, 0.5, 0.5]]}}, "measured": ["Measured at an unlisted temperature: a = 3.227 Å (Zeitschrift für Metallkunde 55, 704, 1964; COD 1522742). The relaxed volume is 1.4% larger."], "notes_on_the_results": {"notes": ["Relaxed HfRh: space group Pm-3m, 2 atoms in the primitive cell, 17.04 Å³ per atom, 13.71 g/cm³", "Neighbours: Hf has 8 Rh at 2.81 Å and 6 Hf at 3.24 Å. Rh has 8 Hf at 2.81 Å and 6 Rh at 3.24 Å.", "Formation energy: −0.823 eV per atom, from hcp Hf (space group P6_3/mmc) and fcc Rh (space group Fm-3m).", "Magnetism: no moments. No lower state came from starting with parallel or opposed spins.", "Band gap (PBE+D3): none, so it is a metal. The density of states at the Fermi level, averaged over about 0.1 eV, is 0.91 per eV per atom."]}, "run_times": {"this_calculation": ["PBE+D3 single point, 13 runs: from 1 s (2 atoms, 256 k-points, spin-polarised) to 20 s (4 atoms, 1,024 k-points, spin-polarised, light settings) on 4 vCPUs (AMD EPYC), summing to 74 s.", "PBE+D3 relaxation, 2 runs (2 atoms): 4 s (2,916 k-points, 5 steps) and 7 s (6,912 k-points, 4 steps) on 4 vCPUs (AMD EPYC).", "PBE+D3 single point with band energies (2 atoms, 1,372 k-points, bands at 204 k-points): 2 s on 4 vCPUs (AMD EPYC).", "s-dftd3, D3 dispersion energies at several volumes (2 atoms): 1 s on 4 vCPUs (AMD EPYC).", "Together these used 5.9 vCPU-minutes."]}}